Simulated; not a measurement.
{"formula": "La2Pd3Zn", "space_group": "Fmmm", "property": "orbital make-up of the electronic states", "method": {"name": "r²SCAN, with Löwdin's projections of the states", "program": "our DFT code", "known_error": "In our tests on 61 crystals, our DFT code and VASP agreed within 0.05 eV on a centre and 1 point on a share nine times in ten, but another choice of orbitals often changes a share by 10 to 60% of itself, and typically moves a centre by 0.1 eV, or by 0.3 for an early metal's d and 0.7 for a metal's p."}, "notes": ["Our DFT code projects the states on free atoms' orbitals, made orthogonal by Löwdin's method, and our own script averages over energy, so counts and shares are approximate.", "A shell's centre is the mean energy of the middle 80% of its filled states, over all its element's atoms, and its marks are the means around their 10% and 90% points. Its count includes its share of the bonds, so a formally empty shell has one too.", "In our tests against measurement (in arXiv:1505.05245 and arXiv:2007.11150), r²SCAN put the d states of Zn and Cd 1.6 to 3.2 eV too high.", "Energies are from the Fermi level, and states are counted down to −12 eV, or −17 for La 5d and Zn 3d. A shell may have gaps between its marks, so its centre is a mean and needn't be a level. Weight in a distant band can pull a mark far out, and the centre too.", "Densities of states are of both spins, and are converged to about 5%, except beside narrow peaks and in dips. Those at the Fermi level are averaged over about 0.1 eV, so beside a steep edge they take in its tail.", "The rest of the states lies in shells that aren't named, such as most elements' outer s, or in no orbital, as between the atoms. Most metals' empty p shells aren't projected on, so their neighbours' counts and shares take in part of that weight.", "The d shell of La is wide enough to take in part of the neighbours' states, so its weight in the filled states and at the Fermi level can be too high.", "The f shell of La is empty in the free atom, so its count is mixed in from other states, and its weight in the filled states and at the Fermi level depends much on the projection."], "values": {"filled_shells": {"La 5d": {"electrons_per_atom": 2.1, "centre_eV": -2.43, "lower_mark_eV": -4.7, "upper_mark_eV": -0.3}, "La 4f": {"electrons_per_atom": 0.2, "centre_eV": -2.18, "lower_mark_eV": -4.1, "upper_mark_eV": -0.3}, "Pd 4d": {"electrons_per_atom": 9.4, "centre_eV": -3.06, "lower_mark_eV": -4.1, "upper_mark_eV": -1.9}, "Zn 3d": {"electrons_per_atom": 9.9, "centre_eV": -7.49, "lower_mark_eV": -7.5, "upper_mark_eV": -7.4}}, "states_at_the_fermi_level_per_eV_per_atom": 0.66, "mean_states_per_eV_per_atom_in_ranges_from_the_fermi_level": {"−1.5 to 0 eV": 0.42, "−0.3 to 0 eV": 0.44, "0 to 0.3 eV": 0.74, "0 to 1.5 eV": 0.87}, "shares_at_the_fermi_level_percent": {"La 5d": 52, "Pd 4d": 14, "La 4f": 5, "the rest": 29}, "states_at_the_fermi_level_per_eV_per_atom_of_its_element": {"La 5d": 1.03, "La 4f": 0.097, "Pd 4d": 0.18, "Zn 3d": 0.008}}, "structure": {"cell": {"a": 7.71, "b": 9.196, "c": 15.243}, "sites": [["La", "8f", 0.25, 0.25, 0.25], ["La", "8g", 0.2474, 0, 0], ["Pd", "8i", 0, 0, 0.167], ["Pd", "16m", 0, 0.236, 0.4117], ["Zn", "8i", 0, 0, 0.3309]], "relaxed_in": "r²SCAN", "starting_structure": "a calculated one from the Alexandria database"}, "ground_state": {"method": "r²SCAN", "program": "our DFT code", "energy_above_hull_meV_per_atom": 40, "magnetic_order": "none"}, "notes_on_the_results": {"notes": ["Within 1.5 eV of the Fermi level the density of states, per eV and atom and averaged over about 0.1 eV, is highest (1.32) at +1.40 eV. Within 1.5 eV of the Fermi level it is lowest (0.34) at −1.10 eV."]}, "run_times": {"this_property": ["Our DFT code, r²SCAN single point with density of states (12 atoms, 7×7×7 k-mesh, 12×12×12 k-mesh for the density of states): 2.0 min on 16 vCPUs (Intel Xeon)."]}}